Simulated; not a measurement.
{"formula": "CoF3", "space_group": "C2/c", "property": "relaxed structure and formation energy", "method": {"name": "r²SCAN+U (U = 2.3 eV on Co)", "program": "dft", "known_error": "On oxides and halides with a U in our tests, it missed measured formation enthalpies by 0.03 eV per atom and volumes by 1% on average. Its competing phases and elements may have used any of our builds. Put on one zero, their energies agreed within 0.13 meV per atom in nine of ten, but about one magnetic run in fifty ended in another state."}, "notes": ["A learned potential took the relaxation's first steps, and DFT finished it. No distortion of lower symmetry was looked for, except any that an order of spins or orbitals brings, so the crystal may be unstable against one.", "The hull is built from a list of measured and predicted phases of these elements, in the same method. Most of those were relaxed by a learned potential and then loosely by DFT, which in a few left the potential's cell as it was.", "The energies of the metals with a U, and of O₂, F₂ and Cl₂, each have a shift that is fitted to measured formation enthalpies.", "In our tests on fluorides of Cr and Co, the method favoured the metal's higher valence by about 0.2 eV per metal atom, which bears on the energy above the hull.", "A label such as F1 counts that element's sites, in the structure's order.", "The formation energy is relative to Co's fitted energy and F₂'s fitted energy.", "In our tests on five chlorides and bromides, the gap in r²SCAN with a U was up to 1.5 eV too narrow. We have tested no fluoride, whose gap may be several eV too narrow.", "r²SCAN+U can choose the wrong magnetic order, or give one to a crystal that really has none.", "With a U, an order of the d orbitals can distort a crystal far more than it really does."], "caution": "Some of these results are doubtful; see the notes after them.", "values": {"formation_energy_eV_per_atom": -2.131, "energy_above_hull_meV_per_atom": 0, "band_gap_eV": 2.44, "gap_is_direct": false, "least_direct_gap_eV": 2.49, "density_g_per_cm3": 4.01, "volume_Å3_per_atom": 12.0, "magnetic_order": "antiferromagnetic", "kind_of_order_is_decided_in_this_method": true, "net_moment_μB_per_formula_unit": 0.0, "dimensions_of_bonding": 3, "is_polar": false, "nearest_neighbours_Å": {"Co–F": 1.86}, "neighbours": {"Co": "6 F (2 at 1.86, 2 at 1.92 and 2 at 1.96 Å) [CoF₆ octahedron]", "F1": "2 Co at 1.92 Å (144° apart)", "F2": "2 Co at 1.86 and 1.96 Å (145° apart)"}, "shortest_distances_of_other_pairs_Å": {"Co–Co": 3.64}, "lowest_mixture_of_other_formulas": [{"formula": "Co2F7", "space_group": "C2/c", "share_of_atoms": 0.75, "formation_energy_eV_per_atom": -1.88, "structure_is_from": "our own calculations"}, {"formula": "CoF2", "space_group": "P4_2/mnm", "share_of_atoms": 0.25, "formation_energy_eV_per_atom": -2.363, "structure_is_from": "the Materials Project"}], "energy_above_that_mixture_meV_per_atom": -130}, "measured": ["Measured at an unlisted temperature, in space group R-3c: a = 5.035 Å and c = 13.219 Å (Hepworth et al., Acta Crystallographica 10, 63, 1957; COD 2310597). The relaxed volume is 0.8% smaller. The relaxed crystal is less symmetric than the measured one: its cell's shape differs by strains of up to 2.0%, and its atoms are displaced by up to 0.10 Å.", "The measured magnetic order is antiferromagnetic, in a G-type pattern (quoted by Jezierski et al., arXiv:2402.17399, 2024).", "The measured Néel temperature is 460 K (quoted by Jezierski et al., arXiv:2402.17399, 2024).", "A real order can be non-collinear, or repeat over a longer distance than any of the few arrangements that are calculated.", "Measured on CoF3 (phase not stated): density 3.88 g/cm³ (hexagonal crystals).", "Measured on CoF3 (R-3c): formation enthalpy -790 kJ/mol (298 K).", "Measured on CoF3 (R-3c): formation enthalpy -187 kcal/mol (single crystal, 298 K).", "Measured on CoF3 (R-3c): volume 12.09 Å³/atom (diffraction)."], "structure": {"cell": {"a": 8.54, "b": 5.04, "c": 5.253, "beta": 121.89}, "sites": [["Co", "4c", 0.25, 0.25, 0], ["F", "4e", 0, 0.6311, 0.25], ["F", "8f", 0.1917, 0.0623, 0.243]], "relaxed_in": "r²SCAN+U (U = 2.3 eV on Co)", "before_relaxation": {"source": "a measured one from the Crystallography Open Database", "space_group": "R-3c", "cell": {"a": 5.035, "c": 13.219}, "sites": [["Co", "6b", 0, 0, 0], ["F", "18e", 0.4, 0, 0.25]]}}, "notes_on_the_results": {"notes": ["The crystal's relaxation began in space group R-3c with 8 atoms in the primitive cell, and didn't keep that symmetry.", "Through its 6 F, Co shares corners with 6 Co (Co–F–Co 144 to 145°).", "Another structure of this formula, one from the Materials Project in space group P3_221, lies 15 meV per atom above the crystal.", "Occupations of the d shells' natural orbitals, out of 1 for each spin, with U = 2.3 eV on Co: Co, majority 1.00, 0.99 × 4 and minority 1.00, 0.30, 0.19, 0.12, 0.11.", "The electrons with a U may settle in several states, and this is the lowest that a search found in this cell. The orbitals with a U have less symmetry than the starting structure, and the atoms were free to follow.", "The band gap is indirect, from a point near k = (0.81, 0.08, 0.21) to the zone-boundary point k = (1, 0, −0.5). The least direct gap lies at a point near k = (0.86, 0.04, 0.17). Here k is in the reciprocal axes of the conventional cell."]}, "run_times": {"relaxation_and_ground_state": ["r²SCAN+U single point, 18 runs: from 6 s (8 atoms, 98 k-points, spin-polarised) to 27 s (16 atoms, 60 k-points, spin-polarised, light settings) on 4 vCPUs (AMD EPYC), summing to 3.9 min.", "r²SCAN+U single point, 3 runs (spin-polarised, light settings): from 9 s (16 atoms, 64 k-points) to 13 s (32 atoms, 32 k-points) on 16 vCPUs (AMD EPYC), summing to 33 s.", "r²SCAN+U search for the lowest filling of the orbitals, 4 runs (8 atoms, 3×3×3 k-mesh, spin-polarised, light settings): 12 s to 1.9 min each on 4 vCPUs (AMD EPYC), summing to 4.7 min.", "r²SCAN+U relaxation (8 atoms, 98 k-points, spin-polarised, 7 steps): 20 s on 4 vCPUs (AMD EPYC).", "r²SCAN+U relaxation, 6 runs (8 atoms, spin-polarised): from 10 s (5×5×5 k-mesh, 9 steps) to 19 s (448 k-points, 2 steps) on 16 vCPUs (AMD EPYC), summing to 91 s.", "r²SCAN+U single point with band energies, 2 runs (8 atoms, 448 k-points, spin-polarised): 16 s (bands at 325 k-points) and 16 s (bands at 75 k-points) on 16 vCPUs (AMD EPYC).", "Together these used 77 vCPU-minutes."]}}